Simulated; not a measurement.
{"formula": "NdGaO3", "space_group": "Pnma", "property": "relaxed structure and ground state", "method": {"name": "optB86b-vdW", "program": "VASP 6.6.1", "in_general": "The crystal is relaxed with density functional theory in VASP, a plane-wave PAW code, using optB86b-vdW, a nonlocal van der Waals functional, with spin. DFT starts from a learned potential's guess (PET-MAD or PET-OMat) where that lies near the starting structure, and from the starting structure too where the guess goes far. A few collinear magnetic orders are tried wherever a moment survives, and the relaxation keeps the starting symmetry unless such an order lowers it. All this is at 0 K, for perfectly ordered crystals, without zero-point energy, spin–orbit coupling or a Hubbard U. VASP gives the energies, forces and stresses, and our own optimiser moves the atoms and the cell, with the stress corrected for the finite cutoff.", "caveats": ["Holding 4f in the core can leave false steps in formation energy against La and Lu, which keep it in the valence. We haven't measured them in optB86b-vdW. A frozen 4f shell overstates the lanthanides' contraction. In our r²SCAN tests against measured cells, insulators' volumes were typically 2% too large with Pr or Nd and 1 to 2% too small with Dy to Tm, against 0.5% too large with Y, La or Lu.", "Our PAW files hold the 4f electrons of Nd in the core, as those of a trivalent ion, so its 4f moments and levels are left out unless a method treats that shell by name."]}, "notes": ["Nd is calculated as trivalent, with its 4f electrons held in the core, so their moment and levels are left out.", "Holding 4f in the core can leave false steps in formation energy against La and Lu, which keep it in the valence. We haven't measured them in optB86b-vdW. A frozen 4f shell overstates the lanthanides' contraction. In our r²SCAN tests against measured cells, insulators' volumes were typically 2% too large with Pr or Nd and 1 to 2% too small with Dy to Tm, against 0.5% too large with Y, La or Lu."], "values": {"volume_Å3_per_atom": 11.73, "density_g_per_cm3": 7.42, "formation_energy_eV_per_atom": -2.832, "band_gap_eV": 3.68, "least_direct_gap_eV": 3.8, "magnetic_order_without_4f_moments": "none"}, "structure": {"cell": {"a": 5.563, "b": 7.75, "c": 5.442}, "sites": [["Nd", "4c", 0.0497, 0.25, 0.4878], ["Ga", "4a", 0, 0, 0], ["O", "4c", 0.4801, 0.25, 0.5844], ["O", "8d", 0.2081, 0.5451, 0.7086]], "relaxed_in": "optB86b-vdW", "starting_structure": "a measured one from the Crystallography Open Database", "before_relaxation": {"space_group": "Pnma", "cell": {"a": 5.495, "b": 7.687, "c": 5.418}, "sites": [["Nd", "4c", 0.0427, 0.25, 0.4909], ["Ga", "4a", 0, 0, 0], ["O", "4c", 0.4819, 0.25, 0.5803], ["O", "8d", 0.2092, 0.5426, 0.7098]]}}, "measured": ["Measured at an unlisted temperature: a = 5.495 Å, b = 7.687 Å and c = 5.418 Å (Vasylechko et al., Journal of Alloys and Compounds 297, 46, 2000; COD 1522094). The relaxed volume is 2.5% larger. In the measured cell, the relaxed fractional coordinates put every atom within 0.05 Å of its measured place."], "notes_on_the_results": {"notes": ["Relaxed NdGaO₃: space group Pnma, 20 atoms in the primitive cell, 11.73 Å³ per atom, 7.42 g/cm³", "Neighbours: Nd has 8 O at 2.36 to 2.73 Å [2 more O at 3.14 to 3.21 Å]. Ga has 6 O (4 at 1.99 and 2 at 2.01 Å) [GaO₆ octahedron]. O1 has 2 Ga at 1.99 Å (153° apart) and 2 Nd at 2.36 and 2.45 Å. O2 has 2 Ga at 1.99 and 2.01 Å (152° apart) and 3 Nd (1 at 2.39, 1 at 2.58 and 1 at 2.73 Å). The shortest Nd–Ga distance is 3.17 Å, Nd–Nd 3.80 Å and Ga–Ga 3.87 Å.", "Formation energy: −2.832 eV per atom, from double hcp Nd (space group P6_3/mmc), α-Ga (space group Cmce) and O₂ molecules.", "Magnetism: no moments survive from a start with parallel spins. Nd's 4f moment is left out, since its 4f electrons are held in the core.", "Band gap (optB86b-vdW): 3.68 eV, indirect, from the zone-boundary point k = (0.5, 0, 0.5) to Γ. The least direct gap is 3.80 eV, at Γ. Here k is in the reciprocal axes of the conventional cell."]}, "run_times": {"this_calculation": ["The learned potential PET-OMat, first guess at the structure, which DFT may not use (20 atoms): 8 s on 4 vCPUs (AMD EPYC).", "VASP, optB86b-vdW single point, 2 runs (20 atoms): 49 s (24 k-points, spin-polarised, light settings) and 74 s (96 k-points) on 32 vCPUs (Intel Xeon).", "The learned potential PET-OMat, finite-difference Hessian to precondition DFT's relaxation (20 atoms): 10 s on 4 vCPUs (Intel Xeon).", "VASP, optB86b-vdW relaxation (20 atoms, 24 k-points, 3 steps): 2.0 min on 32 vCPUs (AMD EPYC).", "VASP, optB86b-vdW single point with band energies (20 atoms, 36 k-points, bands at 78 k-points): 2.0 min on 32 vCPUs (AMD EPYC).", "Together these used 3.3 vCPU-hours."]}}